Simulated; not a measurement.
{"formula": "PdCuZnAl", "space_group": "P4mm", "property": "Bader charges", "method": {"name": "r²SCAN, with Bader's analysis of the density", "program": "our DFT code", "known_error": "In our tests on over 100 crystals, our DFT code's and VASP's mean charges of an element differed by 0.01 e in the median, and by about 0.3 e at most, in perchlorates, where our DFT code's match a calculation with all the electrons."}, "notes": ["A Bader charge is not an oxidation state: in a salt it's usually smaller, and in an alloy it also counts how the atoms share the space.", "Our own script averages the atoms' charges, and gives any maximum of the density on a bond between two like atoms of a non-metal or metalloid to those atoms.", "Electrons between the atoms, as in an electride, count as an atom's unless the density has a maximum there."], "values": {"mean_charges_e": {"Pd": -1.3, "Cu": -0.72, "Zn": 0.27, "Al": 1.75}, "mean_basin_volumes_Å3": {"Pd": 19.5, "Cu": 15.1, "Zn": 12.2, "Al": 6.8}}, "structure": {"cell": {"a": 3.008, "c": 5.921}, "sites": [["Pd", "1a", 0, 0, 0], ["Cu", "1a", 0, 0, 0.49], ["Zn", "1b", 0.5, 0.5, 0.7262], ["Al", "1b", 0.5, 0.5, 0.2456]], "relaxed_in": "r²SCAN", "starting_structure": "a calculated one from the Alexandria database"}, "ground_state": {"method": "r²SCAN", "program": "our DFT code", "energy_above_hull_meV_per_atom": 46, "magnetic_order": "none"}, "run_times": {"this_property": ["Our DFT code, r²SCAN single point with Bader charges (4 atoms, 3,872 k-points): 34 s on 4 vCPUs (AMD EPYC)."]}}